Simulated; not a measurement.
{"formula": "La6Pd13Zn4", "space_group": "Im-3m", "property": "vacancy", "of": {"defect": "Pd vacancy", "site": ["Pd", "2a", 0, 0, 0], "charge": 0}, "method": {"name": "r²SCAN supercell, relaxed in a fixed cell", "program": "dft", "known_error": "In 25 pure metals the vacancy's energy was 0.3 eV from the measured one on average and up to 1.1 eV off; no alloy or metallic compound was checked, and of magnetic compounds only two oxides, whose O vacancies were 0.3 and 0.9 eV too high."}, "notes": ["It is in a supercell of 69 atoms that repeats every 9.7 Å.", "In the compound the chemical potential of Pd is at most its element's, and wherever it is lower, the vacancy costs less by as much.", "An element's sites are numbered in the order in which the structure lists them."], "structure": {"cell": {"a": 9.713}, "sites": [["La", "12e", 0.3046, 0, 0], ["Pd", "2a", 0, 0, 0], ["Pd", "24h", 0, 0.3286, 0.3286], ["Zn", "8c", 0.25, 0.25, 0.25]], "relaxed_in": "r²SCAN", "starting_structure": "a calculated one from the Materials Project"}, "values": {"formation_energy_with_its_atom_put_in_its_element_eV": 1.73, "the_same_with_no_atom_moved_eV": 1.79, "element_as": "fcc Pd (space group Fm-3m, ferromagnetic in r²SCAN, unlike the real metal; the moments lower that metal by about 10 meV per Pd atom)", "change_of_net_moment_muB": 0.0}, "ground_state": {"method": "r²SCAN", "program": "dft", "energy_above_hull_meV_per_atom": 0, "magnetic_order": "none"}, "notes_on_the_results": {"notes": ["Of the sites that DFT relaxed, the cheapest is Pd1.", "Relaxing moves the nearest atoms: 6 La by 0.02 Å inwards on average.", "A learned potential (PET-OMat) gave DFT its first guesses, and found no other low minimum by pushing the atoms around this vacancy. Also relaxed: Pd2, 0.09 eV higher (its largest move is La's 0.13 Å)."]}, "run_times": {"this_property": ["The learned potential PET-OMat, relaxations of a supercell with a vacancy (68 atoms, 2 defect positions): 35 s on 16 vCPUs (AMD EPYC).", "r²SCAN relaxation in a fixed cell, 3 runs (16 k-points, 4 steps): from 25 s to 50 s (both of those: 68 atoms) on 16 vCPUs (AMD EPYC), summing to 1.8 min.", "r²SCAN single point, 9 runs: from 22 s (23 atoms, 300 k-points) to 3.1 min (68 atoms, 100 k-points) on 16 vCPUs (AMD EPYC), summing to 11 min.", "r²SCAN single point (23 atoms, 48 k-points): 23 s on 4 vCPUs (AMD EPYC).", "Together these used 3.7 vCPU-hours.", "Its runs, timed or not, include those on the perfect crystal, but not any shared ones behind its element's energy."]}}